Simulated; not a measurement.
{"formula": "CaSc5In3", "space_group": "P6_3/mcm", "property": "orbital make-up of the electronic states", "method": {"name": "r²SCAN, with Löwdin's projections of the states", "program": "our DFT code", "known_error": "In our tests on 61 crystals, our DFT code and VASP agreed within 0.05 eV on a centre and 1 point on a share nine times in ten, but another choice of orbitals often changes a share by 10 to 60% of itself, and typically moves a centre by 0.1 eV, or by 0.3 for an early metal's d and 0.7 for a metal's p."}, "notes": ["Our DFT code projects the states on free atoms' orbitals, made orthogonal by Löwdin's method, and our own script averages over energy, so counts and shares are approximate.", "A shell's centre is the mean energy of the middle 80% of its filled states, over all its element's atoms, and its marks are the means around their 10% and 90% points. Its count includes its share of the bonds, so a formally empty shell has one too.", "Energies are from the Fermi level, and states are counted down to −17 eV. A shell may have gaps between its marks, so its centre is a mean and needn't be a level. Weight in a distant band can pull a mark far out, and the centre too.", "Densities of states are of both spins, and are converged to about 5%, except beside narrow peaks and in dips. Those at the Fermi level are averaged over about 0.1 eV, so beside a steep edge they take in its tail.", "The rest of the states lies in shells that aren't named, such as most elements' outer s, or in no orbital, as between the atoms. Most metals' empty p shells aren't projected on, so their neighbours' counts and shares take in part of that weight.", "The empty d shell of Ca is projected on for the shares, and not for the counts.", "The d shells of Ca and Sc are wide enough to take in part of the neighbours' states, so their weight in the filled states and at the Fermi level can be too high.", "These states are calculated without spin–orbit coupling, which would split In 5p.", "The remaining notes are on the crystal's structure and ground state.", "r²SCAN can give a metal moments that are too large, or that the real one lacks, and can choose the wrong order."], "values": {"filled_shells": {"Sc 3d": {"electrons_per_atom": 1.8, "centre_eV": -1.2, "lower_mark_eV": -3.9, "upper_mark_eV": -0.2}, "In 5s": {"electrons_per_atom": 1.3, "centre_eV": -5.78, "lower_mark_eV": -6.8, "upper_mark_eV": -3.7}, "In 5p": {"electrons_per_atom": 3.0, "centre_eV": -1.76, "lower_mark_eV": -3.5, "upper_mark_eV": -0.7}}, "states_at_the_fermi_level_per_eV_per_atom": 0.67, "mean_states_per_eV_per_atom_in_ranges_from_the_fermi_level": {"−1.5 to 0 eV": 0.84, "−0.3 to 0 eV": 0.65, "0 to 0.3 eV": 0.67, "0 to 1.5 eV": 1.0}, "shares_at_the_fermi_level_percent": {"Sc 3d": 85, "In 5p": 5, "Ca 3d": 3, "the rest": 7}, "states_at_the_fermi_level_per_eV_per_atom_of_its_element": {"Ca 3d": 0.19, "Sc 3d": 1.02, "In 5s": 0.003, "In 5p": 0.11}}, "structure": {"cell": {"a": 8.814, "c": 6.436}, "sites": [["Ca", "2b", 0, 0, 0], ["Sc", "4d", "1/3", "2/3", 0], ["Sc", "6g", 0.3364, 0, 0.25], ["In", "6g", 0.6631, 0, 0.25]], "relaxed_in": "r²SCAN", "starting_structure": "a calculated one from the Alexandria database"}, "ground_state": {"method": "r²SCAN", "program": "our DFT code", "energy_above_hull_meV_per_atom": 37, "magnetic_order": "ferromagnetic"}, "notes_on_the_results": {"notes": ["Within 1.5 eV of the Fermi level the density of states, per eV and atom and averaged over about 0.1 eV, is highest (1.57) at +0.70 eV. Within 1.5 eV of the Fermi level it is lowest (0.42) at −0.40 eV."]}, "run_times": {"this_property": ["Our DFT code, r²SCAN single point with density of states, 2 runs (18 atoms, 150 k-points, 810-point k-mesh for the density of states, spin-polarised): 81 to 88 s each on 16 vCPUs (AMD EPYC).", "Of these, the runs added for the analysis of the shells (methods run: r²SCAN) used 22 vCPU-minutes.", "Of these, the runs added for the analysis of the Fermi level (methods run: r²SCAN) used 23 vCPU-minutes.", "A calculation may also rest on runs that weren't added for it."]}}